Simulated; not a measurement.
{"material": "Pb on InP(001)", "family": "semiconductors under one contact", "design": {"semiconductor": "InP", "face": "(001)", "contact": "Pb"}, "name": "Pb on InP(001)", "semiconductor": "InP", "semiconductor_face": "(001)", "contact": "Pb", "contact_structure": "fcc", "contact_space_group": "Fm-3m", "spin": "none, so any magnetic order is left out", "terminating_element": null, "segregated_element": null, "method": "Periodic cells of alternating semiconductor and contact, each with two interfaces and its own orientation of the contact, which takes the strain. The learned potential PET-MAD chose each cell's endings and arrangement. Our DFT code then relaxed all but the semiconductor's middle in r²SCAN (PAW, 480 eV). A barrier joins r²SCAN's Fermi level to the bulk's HSE06 band edges through the electrostatic potential in that middle, with spin–orbit coupling in the valence edge. It and the interface energy are means of the cell's two interfaces. The interface energy is against the bulk semiconductor and the strained contact, whose strain energy is the learned potential's, at the chemical potentials given, which are in the middle of any range that is left free, and against the pure element for any added atoms. That with no reservoir has each cell at the potentials that favour it least, of those that the two crystals allow. A relaxation has settled once its forces are under 0.12 eV/Å and the next step promises under 0.03 eV, or once they are under 0.35 eV/Å and two steps have gained under 0.03 eV.", "check_against_measurements": {"summary": "The calculated electron barriers were compared with 84 published values, for cleanly laid metals and a few silicides on 16 semiconductors, and their difference between two semiconductors under one contact was 0.42 eV off (root mean square), or 0.38 eV without two partly finished cases. Diamond, SiC, GaN and ZnO were then set aside, as their barriers had been 0.6 to 1.2 eV off in separate checks of changing the contact, and on the other eleven it was 0.30 eV off, against 0.58 eV for predicting none, with barriers that were 0.16 eV too low on average, and nearly 0.4 eV on ZnS, ZnTe and CdTe. The difference between two contacts on one III–V crystal was worse than predicting none, and so was that between two nitrides or other such compounds on Si or Ge. On Ge, counting a later comparison, six of the seven contacts that were calculated under 0.35 eV measure 0.49 to 0.60. The ordered alloys, InAs, GaSb, AlSb, AlP, BP, BAs, BeTe, CdSe, the polar faces of CdS, compound contacts on any of these but Si and Ge, hole barriers, interface energies and the effect of changing the face are unchecked.", "properties": {"electron barrier": {"bar": "missed, with an error in a change of 0.42 eV, against a bar of 0.40 and 1.50 for predicting no change, once two partly finished cases are counted", "least_change_taken_as_resolved": "0.45 eV"}}, "failed": {"a barrier's change between two contacts on one III–V crystal": "an error in a change of 0.22 eV, against a bar of 0.40 and 0.17 for predicting no change", "a barrier's change between two nitrides or other such compounds on Si or Ge": "an error in a change of 0.36 eV, against a bar of 0.40 and 0.26 for predicting no change"}}, "notes": ["every interface is clean and at 0 K; the search lets the outer 3 to 4 Å of each crystal mix, which for a reactive metal can take up most or all of the contact, as that may be only 11 Å thick", "the search is short and can miss the lowest arrangement, and the barriers have no image lowering or band bending", "the k-mesh is shifted to leave out the zone's centre, so states at a band's very edge aren't sampled; a negative barrier means that the Fermi level lies in the band, and its size is rough", "VASP supplied the band edges' small steps from the k-mesh to the true extrema, and the spin–orbit shift"], "caution": "Some of these results are doubtful; see the notes after them.", "electron_barrier_eV": 0.59, "hole_barrier_eV": 0.75, "hse06_band_gap_eV": 1.34, "interface_energy_J_per_m2": 0.53, "interface_energy_with_no_reservoir_J_per_m2": 0.71, "values_are": "means over the cells", "cells_without_a_result": 0, "barrier_standard_error_eV": 0.1, "barrier_standard_error_is": "from the 0.14 eV by which such a contact's cells usually scatter", "chemical_potentials_against_the_elements_eV": {"In": -0.38, "P": -0.38, "Pb": 0.0}, "cells": [{"contact_face": "(111)", "contact_strains_percent": [0.3, -3.5], "area_angstrom2": 52.3, "formula": "In24P27Pb21", "electron_barrier_eV": 0.62, "hole_barrier_eV": 0.72, "interface_energy_J_per_m2": 0.52, "k_mesh": [6, 4, 1], "largest_force_eV_per_angstrom": 0.063, "relaxation_settled": true, "thickest_mixed_layer_angstrom": 0.0, "contact_atoms": 21, "contact_atoms_over_3.6_angstrom_from_the_semiconductors": 15, "structure_from_the_learned_potential": {"lattice_angstrom": [[4.174, 4.174, 0.0], [-8.349, 4.174, 0.0], [-1.568, 3.303, 38.815]], "species": ["Pb", "Pb", "Pb", "Pb", "Pb", "Pb", "Pb", "Pb", "P", "P", "P", "In", "In", "In", "P", "P", "P", "In", "In", "In", "P", "P", "P", "In", "In", "In", "P", "P", "P", "In", "In", "In", "P", "P", "P", "In", "In", "In", "P", "P", "P", "In", "In", "In", "P", "P", "P", "In", "In", "In", "P", "P", "P", "In", "In", "In", "P", "P", "P", "Pb", "Pb", "Pb", "Pb", "Pb", "Pb", "Pb", "Pb", "Pb", "Pb", "Pb", "Pb", "Pb"], "cartesian_positions_angstrom": [[-2.168, 6.221, -16.581], [-2.985, 2.888, -16.597], [-5.51, 5.426, -16.568], [-0.507, 0.419, -16.365], [0.411, 3.738, -16.415], [-4.178, 4.17, -13.474], [-0.772, 4.161, -13.441], [-7.575, 4.174, -13.443], [0.002, 2.081, -11.885], [-0.026, 6.203, -11.816], [-4.145, 6.312, -11.817], [-2.078, 2.008, -10.371], [2.079, 2.163, -10.372], [-2.086, 6.258, -10.298], [-2.09, 4.126, -8.881], [-6.257, 4.217, -8.884], [2.089, 4.172, -8.813], [-4.175, 4.174, -7.399], [4.2, 4.178, -7.377], [-0.023, 4.168, -7.377], [-4.167, 6.256, -5.908], [0.001, 2.084, -5.896], [-4.18, 2.089, -5.908], [-2.087, 2.087, -4.428], [-2.087, 6.262, -4.428], [-6.262, 6.262, -4.428], [-2.087, 4.174, -2.952], [-6.262, 4.174, -2.952], [2.087, 4.174, -2.952], [4.174, 4.174, -1.476], [0.0, 4.174, -1.476], [-4.174, 4.174, -1.476], [0.0, 2.087, 0.0], [-4.174, 2.087, 0.0], [-4.174, 6.262, 0.0], [-2.087, 6.262, 1.476], [2.087, 2.087, 1.476], [-2.087, 2.087, 1.476], [-6.262, 4.174, 2.952], [2.087, 4.174, 2.952], [-2.087, 4.174, 2.952], [0.0, 4.174, 4.428], [-4.174, 4.174, 4.428], [0.0, 0.0, 4.428], [-4.177, 2.094, 5.907], [-4.17, 6.254, 5.908], [-0.0, 2.087, 5.896], [2.081, 2.065, 7.376], [-2.083, 2.113, 7.377], [-2.088, 6.263, 7.398], [2.086, 4.175, 8.811], [-6.309, 4.171, 8.882], [-2.044, 4.179, 8.883], [-4.178, 4.176, 10.298], [4.093, 4.184, 10.37], [0.077, 4.167, 10.369], [-4.12, 2.114, 11.814], [-4.239, 6.234, 11.818], [-0.001, 2.088, 11.882], [-6.276, 5.469, 13.436], [-2.093, 6.235, 13.468], [-2.08, 2.852, 13.44], [-1.594, 1.617, 16.376], [1.707, 2.518, 16.406], [-3.293, 7.478, 16.569], [-0.71, 5.0, 16.582], [-4.089, 4.182, 16.581], [-3.497, 2.267, 19.386], [-0.188, 3.116, 19.455], [-6.024, 4.778, 19.382], [-2.673, 5.603, 19.393], [3.169, 3.946, 19.414]]}, "structure_relaxed_in_r2scan": {"lattice_angstrom": [[4.174, 4.174, 0.0], [-8.349, 4.174, 0.0], [-1.429, 3.241, 38.781]], "species": ["Pb", "Pb", "Pb", "Pb", "Pb", "Pb", "Pb", "Pb", "P", "P", "P", "In", "In", "In", "P", "P", "P", "In", "In", "In", "P", "P", "P", "In", "In", "In", "P", "P", "P", "In", "In", "In", "P", "P", "P", "In", "In", "In", "P", "P", "P", "In", "In", "In", "P", "P", "P", "In", "In", "In", "P", "P", "P", "In", "In", "In", "P", "P", "P", "Pb", "Pb", "Pb", "Pb", "Pb", "Pb", "Pb", "Pb", "Pb", "Pb", "Pb", "Pb", "Pb"], "cartesian_positions_angstrom": [[-2.137, 6.198, -16.646], [-2.885, 2.857, -16.665], [-5.481, 5.443, -16.506], [-0.407, 0.438, -16.44], [0.534, 3.768, -16.4], [-4.128, 4.187, -13.45], [-0.734, 4.133, -13.452], [-7.588, 4.195, -13.427], [-0.023, 2.077, -11.852], [-0.052, 6.194, -11.821], [-4.174, 6.324, -11.799], [-2.111, 2.008, -10.364], [2.061, 2.155, -10.354], [-2.107, 6.259, -10.297], [-2.101, 4.129, -8.882], [-6.264, 4.211, -8.876], [2.075, 4.174, -8.809], [-4.18, 4.173, -7.397], [4.191, 4.176, -7.376], [-0.035, 4.17, -7.375], [-4.17, 6.257, -5.91], [-0.002, 2.086, -5.899], [-4.182, 2.09, -5.909], [-2.087, 2.087, -4.428], [-2.087, 6.262, -4.428], [-6.262, 6.262, -4.428], [-2.087, 4.174, -2.952], [-6.262, 4.174, -2.952], [2.087, 4.174, -2.952], [4.174, 4.174, -1.476], [0.0, 4.174, -1.476], [-4.174, 4.174, -1.476], [0.0, 2.087, 0.0], [-4.174, 2.087, 0.0], [-4.174, 6.262, 0.0], [-2.087, 6.262, 1.476], [2.087, 2.087, 1.476], [-2.087, 2.087, 1.476], [-6.262, 4.174, 2.952], [2.087, 4.174, 2.952], [-2.087, 4.174, 2.952], [0.0, 4.174, 4.428], [-4.174, 4.174, 4.428], [0.0, 0.0, 4.428], [-4.177, 2.096, 5.909], [-4.169, 6.257, 5.91], [-0.001, 2.088, 5.9], [2.084, 2.068, 7.377], [-2.085, 2.122, 7.381], [-2.085, 6.269, 7.401], [2.09, 4.181, 8.812], [-6.306, 4.178, 8.885], [-2.04, 4.189, 8.887], [-4.175, 4.199, 10.301], [4.099, 4.193, 10.368], [0.081, 4.171, 10.37], [-4.097, 2.13, 11.801], [-4.228, 6.258, 11.817], [0.004, 2.092, 11.89], [-6.267, 5.537, 13.477], [-2.064, 6.291, 13.458], [-2.076, 2.896, 13.445], [-1.654, 1.552, 16.38], [1.591, 2.42, 16.502], [-3.462, 7.5, 16.508], [-0.694, 4.955, 16.562], [-4.172, 4.235, 16.566], [-3.476, 2.165, 19.218], [-0.152, 3.114, 19.447], [-5.982, 4.742, 19.354], [-2.641, 5.48, 19.296], [3.316, 3.882, 19.46]]}}, {"contact_face": "(100)", "contact_strains_percent": [5.7, 5.7], "area_angstrom2": 69.7, "formula": "In32P36Pb28", "electron_barrier_eV": 0.56, "hole_barrier_eV": 0.78, "interface_energy_J_per_m2": 0.54, "k_mesh": [4, 4, 1], "largest_force_eV_per_angstrom": 0.112, "relaxation_settled": true, "thickest_mixed_layer_angstrom": 0.0, "contact_atoms": 28, "contact_atoms_over_3.6_angstrom_from_the_semiconductors": 20, "structure_from_the_learned_potential": {"lattice_angstrom": [[8.349, 0.0, 0.0], [0.0, 8.349, 0.0], [3.326, 1.684, 39.134]], "species": ["Pb", "Pb", "Pb", "Pb", "Pb", "Pb", "Pb", "Pb", "Pb", "P", "P", "P", "P", "In", "In", "In", "In", "P", "P", "P", "P", "In", "In", "In", "In", "P", "P", "P", "P", "In", "In", "In", "In", "P", "P", "P", "P", "In", "In", "In", "In", "P", "P", "P", "P", "In", "In", "In", "In", "P", "P", "P", "P", "In", "In", "In", "In", "P", "P", "P", "P", "In", "In", "In", "In", "P", "P", "P", "P", "In", "In", "In", "In", "P", "P", "P", "P", "Pb", "Pb", "Pb", "Pb", "Pb", "Pb", "Pb", "Pb", "Pb", "Pb", "Pb", "Pb", "Pb", "Pb", "Pb", "Pb", "Pb", "Pb", "Pb"], "cartesian_positions_angstrom": [[2.654, 2.369, -16.258], [1.529, 5.935, -16.254], [4.682, 7.416, -16.319], [7.852, 0.881, -16.273], [6.243, 4.198, -15.859], [3.768, 4.201, -13.563], [0.383, 4.129, -13.572], [0.534, 8.318, -13.413], [3.666, 0.008, -13.432], [4.156, 2.132, -11.838], [0.019, 6.197, -11.835], [4.121, 6.258, -11.812], [0.055, 2.078, -11.811], [6.27, 2.085, -10.394], [6.25, 6.258, -10.394], [2.108, 2.097, -10.292], [2.068, 6.249, -10.291], [6.262, 8.346, -8.897], [6.263, 4.171, -8.892], [2.088, 8.347, -8.832], [2.09, 4.172, -8.811], [4.194, 4.173, -7.378], [4.189, 8.345, -7.386], [-0.019, 4.174, -7.378], [-0.015, 8.351, -7.386], [4.181, 6.261, -5.903], [4.18, 2.082, -5.905], [-0.004, 6.264, -5.905], [-0.005, 2.085, -5.904], [6.262, 2.087, -4.428], [6.262, 6.262, -4.428], [2.087, 2.087, -4.428], [2.087, 6.262, -4.428], [6.262, 4.174, -2.952], [6.262, 0.0, -2.952], [2.087, 4.174, -2.952], [2.087, 0.0, -2.952], [0.0, 8.349, -1.476], [0.0, 4.174, -1.476], [4.174, 8.349, -1.476], [4.174, 4.174, -1.476], [0.0, 2.087, 0.0], [0.0, 6.262, 0.0], [4.174, 2.087, 0.0], [4.174, 6.262, 0.0], [2.087, 6.262, 1.476], [2.087, 2.087, 1.476], [6.262, 6.262, 1.476], [6.262, 2.087, 1.476], [2.087, 0.0, 2.952], [2.087, 4.174, 2.952], [6.262, 0.0, 2.952], [6.262, 4.174, 2.952], [4.174, 4.174, 4.428], [4.174, 8.349, 4.428], [0.0, 4.174, 4.428], [0.0, 0.0, 4.428], [4.177, 6.266, 5.904], [4.176, 2.081, 5.903], [0.002, 6.267, 5.903], [-0.0, 2.082, 5.905], [6.26, 2.074, 7.384], [6.264, 6.279, 7.382], [2.088, 2.069, 7.381], [2.087, 6.282, 7.381], [2.088, 4.174, 8.816], [6.261, 4.177, 8.827], [2.089, 8.348, 8.896], [6.263, 8.348, 8.892], [0.006, 4.153, 10.29], [4.167, 4.198, 10.293], [-0.002, 8.335, 10.394], [4.179, 0.007, 10.393], [8.343, 6.202, 11.813], [4.188, 2.141, 11.805], [0.037, 2.105, 11.831], [4.134, 6.243, 11.841], [6.254, 5.734, 13.438], [6.278, 2.598, 13.44], [2.057, 5.905, 13.564], [2.12, 2.509, 13.53], [2.007, 8.438, 15.87], [5.307, 1.52, 16.296], [7.224, 6.895, 16.259], [0.345, 3.517, 16.261], [3.701, 4.606, 16.252], [2.688, 2.449, 18.522], [7.985, 1.027, 18.386], [4.435, 7.263, 18.151], [1.342, 5.858, 18.358], [6.231, 4.207, 18.314], [0.26, 3.506, 20.932], [5.416, 1.654, 20.64], [2.248, 8.227, 20.912], [7.046, 6.525, 20.681], [3.713, 5.163, 20.797]]}, "structure_relaxed_in_r2scan": {"lattice_angstrom": [[8.349, 0.0, 0.0], [0.0, 8.349, 0.0], [3.346, 1.662, 39.069]], "species": ["Pb", "Pb", "Pb", "Pb", "Pb", "Pb", "Pb", "Pb", "Pb", "P", "P", "P", "P", "In", "In", "In", "In", "P", "P", "P", "P", "In", "In", "In", "In", "P", "P", "P", "P", "In", "In", "In", "In", "P", "P", "P", "P", "In", "In", "In", "In", "P", "P", "P", "P", "In", "In", "In", "In", "P", "P", "P", "P", "In", "In", "In", "In", "P", "P", "P", "P", "In", "In", "In", "In", "P", "P", "P", "P", "In", "In", "In", "In", "P", "P", "P", "P", "Pb", "Pb", "Pb", "Pb", "Pb", "Pb", "Pb", "Pb", "Pb", "Pb", "Pb", "Pb", "Pb", "Pb", "Pb", "Pb", "Pb", "Pb", "Pb"], "cartesian_positions_angstrom": [[2.75, 2.459, -16.348], [1.599, 5.895, -16.341], [4.646, 7.435, -16.384], [7.806, 0.995, -16.331], [6.136, 4.123, -15.957], [3.714, 4.209, -13.502], [0.421, 4.123, -13.54], [0.513, 8.321, -13.445], [3.662, -0.005, -13.438], [4.174, 2.107, -11.84], [0.005, 6.215, -11.839], [4.147, 6.27, -11.8], [0.048, 2.065, -11.811], [6.274, 2.077, -10.385], [6.264, 6.26, -10.372], [2.116, 2.088, -10.312], [2.066, 6.252, -10.313], [6.264, 8.347, -8.882], [6.264, 4.166, -8.89], [2.087, 8.345, -8.841], [2.09, 4.171, -8.831], [4.192, 4.172, -7.383], [4.185, 8.343, -7.387], [-0.013, 4.171, -7.384], [-0.009, 8.351, -7.385], [4.18, 6.259, -5.905], [4.178, 2.083, -5.907], [-0.003, 6.261, -5.907], [-0.004, 2.086, -5.904], [6.262, 2.087, -4.428], [6.262, 6.262, -4.428], [2.087, 2.087, -4.428], [2.087, 6.262, -4.428], [6.262, 4.174, -2.952], [6.262, 0.0, -2.952], [2.087, 4.174, -2.952], [2.087, 0.0, -2.952], [0.0, 8.349, -1.476], [0.0, 4.174, -1.476], [4.174, 8.349, -1.476], [4.174, 4.174, -1.476], [0.0, 2.087, 0.0], [0.0, 6.262, 0.0], [4.174, 2.087, 0.0], [4.174, 6.262, 0.0], [2.087, 6.262, 1.476], [2.087, 2.087, 1.476], [6.262, 6.262, 1.476], [6.262, 2.087, 1.476], [2.087, 0.0, 2.952], [2.087, 4.174, 2.952], [6.262, 0.0, 2.952], [6.262, 4.174, 2.952], [4.174, 4.174, 4.428], [4.174, 8.349, 4.428], [0.0, 4.174, 4.428], [0.0, 0.0, 4.428], [4.177, 6.265, 5.91], [4.174, 2.083, 5.907], [-0.0, 6.266, 5.905], [-0.005, 2.084, 5.908], [6.258, 2.079, 7.391], [6.267, 6.272, 7.39], [2.085, 2.071, 7.384], [2.085, 6.276, 7.386], [2.082, 4.172, 8.832], [6.262, 4.176, 8.851], [2.084, 8.349, 8.892], [6.264, 8.35, 8.89], [0.008, 4.146, 10.324], [4.162, 4.201, 10.315], [-0.003, 8.34, 10.39], [4.176, 0.006, 10.381], [8.322, 6.219, 11.822], [4.19, 2.128, 11.804], [0.039, 2.087, 11.864], [4.117, 6.259, 11.841], [6.223, 5.775, 13.459], [6.271, 2.633, 13.451], [2.028, 5.891, 13.56], [2.143, 2.527, 13.542], [2.002, 8.384, 16.034], [5.358, 1.595, 16.353], [7.175, 6.799, 16.343], [0.274, 3.476, 16.273], [3.777, 4.684, 16.286], [2.655, 2.448, 18.436], [7.94, 1.035, 18.361], [4.452, 7.314, 18.199], [1.405, 5.808, 18.287], [6.227, 4.178, 18.322], [0.265, 3.372, 20.806], [5.322, 1.734, 20.676], [2.292, 8.267, 20.933], [7.172, 6.444, 20.58], [3.713, 5.255, 20.773]]}}], "notes_on_the_results": {"notes": ["in cells 1 and 2 the two interfaces together are rich in the semiconductor's anions, as the search could choose among a face's endings and add atoms; a real contact with fewer to draw on could have another barrier", "the search could add or remove atoms at the chemical potentials given, as if from a reservoir, and the interface energy includes what that gained; had the two crystals been their only source, with pure elements left over, the same cells would give 0.71 J/m², or less if those elements reacted in turn"]}, "run_times": ["structure search with the learned potential PET-MAD, 2 runs (72 to 96 atoms): 349 to 475 s each on 16 vCPUs (AMD EPYC, Intel Xeon).", "r²SCAN relaxation in our DFT code, 2 runs (72 to 96 atoms): 62 to 106 s each on 16 vCPUs (AMD EPYC).", "r²SCAN single point in our DFT code (72 atoms): 369 s on 16 vCPUs (Intel Xeon).", "r²SCAN single point in our DFT code (96 atoms): 109 s on 16 vCPUs (AMD EPYC)."]}